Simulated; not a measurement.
{"formula": "Y2ZnAs", "space_group": "Amm2", "property": "magnetic ground state among collinear orders", "method": {"name": "r²SCAN", "program": "dft", "known_error": "On metals with no moment on V to Ni or in an f shell in our tests, it told rightly whether a magnet has a net moment or is an antiferromagnet in 4 of 7, gave moments to 7 of 18 that have no magnetic order, and made weak magnets' moments several times too large. Its competing phases and elements may have used any of our builds. Put on one zero, their energies agreed within 0.13 meV per atom in nine of ten, but about one magnetic run in fifty ended in another state."}, "notes": ["The moments are spins alone, and a site's is that within a sphere whose radius is about 0.4 of its atom's shortest bond.", "A label such as Y1 counts that element's sites, in the structure's order."], "caution": "Some of these results are doubtful; see the notes after them.", "values": {"magnetic_order": "antiferromagnetic", "kind_of_order_is_decided_in_this_method": false, "net_moment_μB_per_formula_unit": 0.0, "site_moments_μB": {"Y1": [0.11, -0.11], "Y2": [0.09, -0.09]}, "list_of_orders": [{"order": "the ground state's order", "energy_meV_per_magnetic_atom": -4.4}, {"order": "no moments", "energy_meV_per_magnetic_atom": 0}]}, "structure": {"cell": {"a": 4.011, "b": 4.182, "c": 10.855}, "sites": [["Y", "2a", 0, 0, 0], ["Y", "2b", 0.5, 0, 0.285], ["Zn", "2a", 0, 0, 0.7249], ["As", "2b", 0.5, 0, 0.5643]], "relaxed_in": "r²SCAN", "starting_structure": "a calculated one from the Alexandria database"}, "ground_state": {"method": "r²SCAN", "program": "dft", "energy_above_hull_meV_per_atom": 117}, "notes_on_the_results": {"notes": ["By their coarse meshes of k-points, the list's energies can be several meV off.", "The magnetic order is undecided, since the lowest states are too close to rank with confidence. The values are for one of them. Spins are opposed in all of the Y1–Y2 pairs at 3.69 Å and in none at 3.72 Å. The spins form alternating (012) layers, 1.7 Å apart. Only some starts reach its moments, and DFT often gives such a metal moments that the real one lacks, so this one's may not be real.", "This is the lowest state found from eight collinear starts. The list's distances and energies, per Y, are from rougher runs with fewer k-points, on the structure relaxed from parallel spins. With the two compared states relaxed and with the full k-points, this state lies 4.0 meV per Y below the state without moments."]}}